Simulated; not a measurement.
{"material": "amorphous La₀.₉Si₀.₁O₁.₅₅ on 4H-SiC", "family": "amorphous insulators on GaN and silicon carbide", "design": {"channel": "4H-SiC", "host": "La", "guest": "Si", "share": 0.1, "nitrogen": 0}, "what": "one cell of amorphous La₀.₉Si₀.₁O₁.₅₅", "formula": "La34O59Si4", "method": "Quenched from the melt with the learned potential PET-MAD, which also gave the vibrations, and relaxed with its cell in r²SCAN (our DFT code). The gap with vibrations is from one snapshot, so its difference from the gap at rest is noisy. A gap is at Γ. It passes over one filled level for every 20 anions, and up to as many empty ones that are spread over fewer than ten atoms. The optical permittivity is from r²SCAN in VASP.", "check_against_measurements": {"summary": "Barriers for holes were compared with 18 photoemission values from three groups, mostly of simple oxides on GaN. A change of insulator within one group's values was 0.63 eV off, against 1.03 eV for predicting no change, but among the metal oxides alone it was hardly better than predicting no change. Barriers for electrons failed the same check (1.6 eV off, no better than no change), and oxynitrides, the interface's own dipole and the other properties are unchecked.", "properties": {"barrier for holes": {"bar": "missed, with an error in a change of 0.63 eV, where 0.5 was allowed and predicting no change gives 1.03", "least_change_taken_as_resolved": "0.65 eV"}}, "failed": {"barrier for electrons": "an error in a change of 1.63 eV, against a bar of 0.50 and 1.60 for predicting no change"}}, "known_limit": "Against 12 measured cases on GaN and SiC, ten of this method's conduction edges were within about 0.8 eV, as often high as low. MgO's was about 3 eV too low, and that of an oxide of Al and Ti 1.5 eV too high. So a change in the barrier for electrons between insulators was no better than predicting none.", "caveats": ["By our own rule, a cell is partly crystallised if its cations' strongest Bragg peak is over half a perfect crystal's. Glassy ones have 0.15 to 0.4 of it, and some lie between.", "The hybrid's gaps of these glasses can miss those of real films by about 2 eV either way. Silica's is 9.9 eV against a measured 8.9 (Afanas'ev and Stesmans, 2000), and MgO's barriers on GaN are 2.3 eV for holes and 0.1 for electrons, against a measured 1.2 and 2.8 (Supardan and colleagues, 2019)."], "quench_ps": 13.8, "partly_crystallised": false, "density_g_cm3": 5.874, "optical_permittivity_zz": 4.004, "gap_ev": {"r2scan": 3.824, "hse06": 4.825, "dielectric_dependent_pbe0": 5.562, "dielectric_dependent_pbe0_with_vibrations": 5.571}, "cations": {"La": {"anions_around": 6.529, "median_bond_angstrom": 2.472}, "Si": {"anions_around": 4.0, "median_bond_angstrom": 1.638}}, "largest_force_left_ev_angstrom": 0.27, "structure_from_learned_potential": {"lattice_angstrom": [[11.773, 0.0, 0.0], [0.0, 11.773, 0.0], [0.0, 0.0, 11.773]], "sites_fractional": [["O", 0.2914, 0.0304, 0.618], ["La", 0.3418, 0.6154, 0.6298], ["O", 0.4284, 0.5145, 0.7949], ["O", 0.2761, 0.2638, 0.1601], ["La", 0.6596, 0.4251, 0.1974], ["La", 0.6795, 0.783, 0.4622], ["O", 0.1883, 0.9748, 0.3939], ["La", 0.3997, 0.6805, 0.9296], ["O", 0.7378, 0.3978, 0.3978], ["O", 0.9156, 0.1428, 0.847], ["La", 0.8496, 0.9709, 0.7903], ["O", 0.5755, 0.5821, 0.1307], ["O", 0.464, 0.3385, 0.9311], ["O", 0.7637, 0.685, 0.3096], ["O", 0.3968, 0.0559, 0.2405], ["La", 0.1262, 0.785, 0.3462], ["La", 0.3293, 0.9088, 0.1199], ["La", 0.1227, 0.5128, 0.8204], ["O", 0.3025, 0.7944, 0.2758], ["La", 0.8455, 0.1388, 0.0528], ["O", 0.8372, 0.0715, 0.6257], ["O", 0.0367, 0.6042, 0.3619], ["Si", 0.6273, 0.9802, 0.978], ["La", 0.8788, 0.9911, 0.3607], ["O", 0.5336, 0.2659, 0.1936], ["O", 0.512, 0.913, 0.6047], ["O", 0.8926, 0.8514, 0.1907], ["O", 0.1458, 0.548, 0.6205], ["O", 0.0018, 0.2764, 0.0453], ["La", 0.775, 0.6515, 0.7976], ["Si", 0.3681, 0.4207, 0.8769], ["O", 0.6993, 0.2798, 0.6507], ["La", 0.4081, 0.1847, 0.0479], ["O", 0.1102, 0.195, 0.6782], ["O", 0.4607, 0.7715, 0.0972], ["O", 0.6865, 0.9825, 0.4232], ["O", 0.9899, 0.372, 0.8128], ["O", 0.2872, 0.8477, 0.9367], ["O", 0.2785, 0.4936, 0.2844], ["La", 0.9364, 0.6438, 0.1608], ["La", 0.8803, 0.432, 0.9744], ["La", 0.1525, 0.439, 0.4506], ["La", 0.9023, 0.2962, 0.3259], ["O", 0.5351, 0.2172, 0.4615], ["O", 0.0542, 0.556, 0.022], ["O", 0.3778, 0.4268, 0.5467], ["La", 0.3942, 0.3251, 0.3292], ["O", 0.5245, 0.4727, 0.3467], ["La", 0.1019, 0.2013, 0.8824], ["La", 0.8586, 0.5514, 0.4333], ["O", 0.9861, 0.8624, 0.4759], ["O", 0.6942, 0.0775, 0.9028], ["O", 0.1018, 0.8304, 0.1202], ["O", 0.5179, 0.7843, 0.369], ["O", 0.8049, 0.6442, 0.0153], ["O", 0.7914, 0.1491, 0.2534], ["O", 0.9577, 0.9397, 0.9862], ["La", 0.0323, 0.7213, 0.6171], ["La", 0.3186, 0.2369, 0.6321], ["O", 0.6745, 0.8558, 0.9407], ["O", 0.665, 0.9961, 0.1116], ["O", 0.3001, 0.4939, 0.975], ["La", 0.4313, 0.6372, 0.264], ["O", 0.2697, 0.0984, 0.9294], ["O", 0.0881, 0.3338, 0.2909], ["Si", 0.9918, 0.9162, 0.1183], ["O", 0.4746, 0.793, 0.7856], ["La", 0.5894, 0.4018, 0.5257], ["La", 0.1648, 0.1419, 0.2916], ["O", 0.7402, 0.4651, 0.8252], ["Si", 0.5597, 0.8055, 0.6793], ["O", 0.995, 0.133, 0.4193], ["O", 0.2677, 0.349, 0.8117], ["O", 0.4868, 0.1561, 0.7305], ["La", 0.0968, 0.0239, 0.5726], ["O", 0.4908, 0.0033, 0.9718], ["La", 0.9129, 0.2649, 0.658], ["O", 0.7383, 0.3025, 0.0205], ["La", 0.5949, 0.0963, 0.2792], ["O", 0.5525, 0.6868, 0.6061], ["O", 0.2491, 0.2424, 0.4459], ["O", 0.8675, 0.4638, 0.1966], ["O", 0.2341, 0.6774, 0.7967], ["La", 0.1632, 0.4236, 0.1347], ["La", 0.1024, 0.8009, 0.9002], ["La", 0.6711, 0.7558, 0.1211], ["La", 0.6387, 0.2888, 0.8426], ["O", 0.2444, 0.7604, 0.5167], ["La", 0.377, 0.9855, 0.7955], ["O", 0.0124, 0.0358, 0.1837], ["O", 0.9633, 0.3881, 0.5015], ["O", 0.0413, 0.8954, 0.7328], ["O", 0.8364, 0.6567, 0.5946], ["La", 0.3689, 0.9088, 0.4477], ["O", 0.9731, 0.6653, 0.8015], ["La", 0.632, 0.0956, 0.5947], ["O", 0.6937, 0.8333, 0.6998]]}, "structure_after_r2scan": {"lattice_angstrom": [[12.828, 0.844, 0.338], [0.844, 12.126, -0.52], [0.338, -0.52, 10.585]], "sites_fractional": [["O", 0.331, 0.0163, 0.5958], ["La", 0.2784, 0.594, 0.5439], ["O", 0.4435, 0.4511, 0.8147], ["O", 0.2851, 0.2741, 0.1716], ["La", 0.6544, 0.3633, 0.2527], ["La", 0.6926, 0.8221, 0.4774], ["O", 0.2079, 0.9699, 0.3586], ["La", 0.3914, 0.6531, 0.8649], ["O", 0.7043, 0.3941, 0.466], ["O", 0.9193, 0.1763, 0.861], ["La", 0.9011, 0.0041, 0.7539], ["O", 0.6035, 0.5307, 0.1348], ["O", 0.4544, 0.3646, 0.0237], ["O", 0.7775, 0.7145, 0.3069], ["O", 0.4056, 0.0349, 0.2346], ["La", 0.152, 0.7978, 0.3081], ["La", 0.3579, 0.8987, 0.0808], ["La", 0.1096, 0.5346, 0.8341], ["O", 0.3224, 0.775, 0.2347], ["La", 0.8205, 0.1276, 0.05], ["O", 0.8228, 0.1305, 0.6239], ["O", 0.0313, 0.6565, 0.3344], ["Si", 0.6499, 0.9444, 0.9437], ["La", 0.8826, 0.0464, 0.4157], ["O", 0.5346, 0.2254, 0.214], ["O", 0.5113, 0.8268, 0.5935], ["O", 0.9713, 0.8962, 0.2352], ["O", 0.109, 0.5433, 0.6036], ["O", 0.0279, 0.3133, 0.0858], ["La", 0.8117, 0.6725, 0.8188], ["Si", 0.367, 0.4189, 0.9328], ["O", 0.6569, 0.3111, 0.7268], ["La", 0.4212, 0.1733, 0.0281], ["O", 0.1575, 0.2116, 0.6958], ["O", 0.4767, 0.7181, 0.0408], ["O", 0.6985, 0.0106, 0.457], ["O", 0.996, 0.3976, 0.8071], ["O", 0.3179, 0.8391, 0.8699], ["O", 0.277, 0.5176, 0.3132], ["La", 0.9283, 0.7042, 0.1744], ["La", 0.889, 0.4364, 0.0138], ["La", 0.1056, 0.3529, 0.5465], ["La", 0.942, 0.2887, 0.2953], ["O", 0.5092, 0.2294, 0.5245], ["O", 0.0387, 0.5542, 0.0485], ["O", 0.3215, 0.4042, 0.5676], ["La", 0.3807, 0.3166, 0.3527], ["O", 0.4968, 0.4499, 0.3676], ["La", 0.1001, 0.1914, 0.8989], ["La", 0.7998, 0.5418, 0.4431], ["O", 0.9636, 0.9226, 0.5507], ["O", 0.7054, 0.9971, 0.8222], ["O", 0.1403, 0.8916, 0.084], ["O", 0.5738, 0.8613, 0.3088], ["O", 0.8142, 0.6356, 0.0337], ["O", 0.7859, 0.1739, 0.2644], ["O", 0.9556, 0.9437, 0.9881], ["La", 0.007, 0.712, 0.5602], ["La", 0.3415, 0.232, 0.6591], ["O", 0.6847, 0.8097, 0.9331], ["O", 0.6914, 0.0021, 0.0753], ["O", 0.3082, 0.5351, 0.0125], ["La", 0.4188, 0.5885, 0.2168], ["O", 0.2885, 0.0713, 0.9728], ["O", 0.103, 0.3433, 0.3296], ["Si", 0.0198, 0.9573, 0.1161], ["O", 0.4568, 0.6237, 0.6481], ["La", 0.5462, 0.4206, 0.5799], ["La", 0.1936, 0.1412, 0.262], ["O", 0.7647, 0.4906, 0.8228], ["Si", 0.5049, 0.6953, 0.5424], ["O", 0.0193, 0.1587, 0.4499], ["O", 0.28, 0.3431, 0.8842], ["O", 0.4675, 0.1378, 0.783], ["La", 0.1439, 0.0439, 0.5665], ["O", 0.5211, 0.9691, 0.9572], ["La", 0.8486, 0.3194, 0.6918], ["O", 0.7412, 0.3097, 0.0309], ["La", 0.5959, 0.0576, 0.2798], ["O", 0.4225, 0.6984, 0.4317], ["O", 0.2557, 0.2036, 0.4478], ["O", 0.8364, 0.4463, 0.241], ["O", 0.2292, 0.6545, 0.7814], ["La", 0.1592, 0.4455, 0.176], ["La", 0.1337, 0.8346, 0.8547], ["La", 0.6459, 0.7148, 0.1333], ["La", 0.6201, 0.4187, 0.9257], ["O", 0.1742, 0.7713, 0.5194], ["La", 0.4111, 0.9611, 0.7691], ["O", 0.0098, 0.0902, 0.1635], ["O", 0.9211, 0.4003, 0.5163], ["O", 0.0914, 0.9998, 0.7736], ["O", 0.8209, 0.7063, 0.598], ["La", 0.391, 0.9017, 0.4021], ["O", 0.9905, 0.7131, 0.8], ["La", 0.6327, 0.1344, 0.6547], ["O", 0.623, 0.6381, 0.4984]]}, "run_times": ["r²SCAN and HSE06 on the channel's crystal in our DFT code (8 atoms): 8 s on 16 vCPUs (Intel Xeon).", "melt, quench and vibrations of the glass with PET-MAD, 6 runs (97 atoms): 786 to 857 s each on 4 vCPUs (Intel Xeon).", "r²SCAN relaxation of the glass in our DFT code, 6 runs (97 atoms): 129 to 767 s each on 16 vCPUs (AMD EPYC, Intel Xeon).", "levels of the glass in our DFT code, once with HSE06 and twice with dielectric-dependent PBE0, 6 runs (97 atoms): 252 to 488 s each on 16 vCPUs (AMD EPYC, Intel Xeon).", "melt and quench of the insulator on the channel with PET-MAD, 10 runs (264 atoms): 688 to 2,814 s each on 16 vCPUs (AMD EPYC, Intel Xeon).", "r²SCAN relaxation of the stack in our DFT code, 10 runs (360 atoms): 209 to 677 s each on 16 vCPUs (Intel Xeon)."]}